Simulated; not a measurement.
{"step": "Al(CH3)2Cl* + IrCl(CO)3* → Al(CH3)2Cl2* + Ir(CO)3*", "face": "IrAl(110)", "about": "Part of a network of reactions for the thermal atomic layer deposition of IrAl on itself. The slab was cut from the crystal at rev-vdW-DF2's lattice (a = 3.006 Å), and is 6.5 Å thick, with its lowest 50% of atoms held and Al and Ir outermost. In rev-vdW-DF2 it had the lowest surface energy, by only 1 to 3%, of 8 endings of 5 low-index faces that aren't polar, each in its smallest cell, at chemical potentials midway between those of the film's equilibria with its two neighbouring solids. In rev-vdW-DF2's tests of this slab with Cl, CO and an adatom, a finer k-mesh than the energies' moved an energy of adsorption by up to 0.04 eV (2.2%), a wider cell (where the site was the same) by 0.02 eV (1.0%), and more held layers by 0.08 eV (4.1%), where the percentages are of those energies' mean size.", "method": "Plane-wave PAW DFT in our DFT code. rev-vdW-DF2 made the structures and vibrations, from starts that learned potentials proposed, and r²SCAN+rVV10, optB88-vdW and RPBE are single points on those structures. optB88-vdW is close kin to rev-vdW-DF2, so their agreement shows little, and RPBE has no dispersion, so it binds large fragments too weakly. A star marks what is adsorbed. Each fragment is alone in its cell on a clean face, where a film that grows is crowded and rough. Energies are electronic, with no zero-point energy unless they say so. The slab is Al56Ir56, with its lowest 56 atoms held, in a cell of 1.79 nm² by 25 Å, with a dipole correction. Its k-mesh is 2×2 shifted for structures and 2×2 shifted for energies, which are extrapolated from a Gaussian smearing of 0.2 eV. Each energy had a search for lower electronic states. rev-vdW-DF2's also tested for a magnet, and the other methods have spin only where it found one. Wavenumbers are with the slab held still, so by the reduced mass the stretch of a bond to one of its atoms is too low, by up to about half where that atom is much the lighter. Reactants and products are each at their lowest found, and apart, from runs that aren't among those timed here. For a metal complex that any cycle doses, a whole silane, H2, O2, O3 and N2O, that is only among the forms in which it lands from the gas. Atoms count as bonded within 1.22 times the sum of their covalent radii plus 0.1 Å, and hollows of different stacking aren't told apart.", "search": "The learned potential PET-MAD began 36 scans and 80 guesses with the bonds half made, and refined the lowest. Another learned potential climbed from 32 copies of the lowest tops. DFT tried 1 of the lowest paths, and a lower one may exist. Moves between sites and conformers are taken to be faster than the step. One calculator jumped between all these structures, which is the likely cause of any warning on its trajectory's energy.", "known_errors": ["Against 15 barriers of small molecules on Ru, Rh, Ir and NiAl, derived from measurements (three are those of functionals that match molecular beams, one of them RPBE), the mean absolute error was 0.41 eV (46% of the mean size) in rev-vdW-DF2, 0.50 (55%) in r²SCAN+rVV10, 0.35 (39%) in optB88-vdW and 0.16 (18%) in RPBE. On average rev-vdW-DF2 put the 7 from the gas 0.56 eV (77%) too low, the 5 splittings on the surface 0.29 eV (31%) too low and the 3 recombinations 0.28 eV (22%) too high. In rev-vdW-DF2, 29 differences between them of over 0.2 eV (0.87 on average) were 58% off, and 86% had the right sign. So rev-vdW-DF2 missed our pass mark (0.2 eV and 25%, with differences under 50% off and 85% right in sign). RPBE met it. Trends between faces are barely tested. No measured case had a halogen, a precursor or a large ligand, or was on Mo or a silicide.", "In all 26 whole reactions that were checked against tabulated enthalpies (of metal halides, carbonyls and RuO₄), all four methods put the way from the gaseous precursor to the film too far uphill, by a mean 1.6 to 1.9 eV a molecule (47% to 57% of the mean size). Their spread doesn't show this error, and how it's shared among the steps is unknown.", "A random 162 steps were searched again on PET-MAD alone, about three times as hard and from another seed. In rev-vdW-DF2 its top was over 0.1 eV lower (about 14% of a typical barrier) in 24, and that much higher in 11. Only 10 of the lower ones were converged saddles that lead to the products, and those were at most 0.5 eV lower.", "As a test of the program alone, VASP made r²SCAN+rVV10 single points on the same structures for 1099 steps of smaller fragments without spin. Its barriers differed from our DFT code's by a mean 0.004 eV (0.6% of their mean size), and by at most 0.03."], "outcome": "On the lowest proposed path DFT couldn't converge this step's saddle, so the barrier is only an estimate, which may be too high or too low. The top is no stationary point: DFT relaxed it with its reacting coordinates held where PET-MAD's path was highest, and with springs on any other bond within the adsorbate that was about to part. Its distances from the slab were held too, as a first relaxation slid away from that point or was otherwise unsound. ", "reaction_energy_eV": {"rev-vdW-DF2": -0.01, "r²SCAN+rVV10": -0.04, "optB88-vdW": -0.01, "RPBE": -0.1, "range": "0.09 eV, of values near zero (0.03 eV without RPBE)", "signs": "too near zero to tell"}, "in_rev-vdW-DF2": {"apart": {"Al(CH3)2Cl*": "Al to 2 Al and 2 Ir; C to 1 Ir; Cl to 1 Al", "IrCl(CO)3*": "Ir to 1 Al and 2 Ir; C to 1 Al and 1 Ir; O to 1 Al; C to 1 Ir; Cl to 1 Al and 1 Ir", "Al(CH3)2Cl2*": "Al to 1 Al and 1 Ir; C to 1 Al and 1 Ir; Cl to 1 Ir (×2)", "Ir(CO)3*": "Ir to 2 Al and 2 Ir; C to 1 Ir (×2)"}, "at_the_top": {"bonds_to_the_slab_Å": {"Al1–Ir(s)": [2.4], "Al1–Al(s)": [2.86], "C6–Ir(s)": [2.3], "C6–Al(s)": [2.44], "Cl10–Al(s)": [2.38], "Ir11–Ir(s)": [2.69, 2.75], "Ir11–Al(s)": [3.0, 3.1], "C16–Ir(s)": [1.95], "C16–Al(s)": [2.38], "O17–Al(s)": [2.0], "Cl18–Al(s)": [2.33]}, "own_bonds_Å": {"Al1–C2": 1.94, "Al1–C6": 2.22, "Al1–H9": 1.95, "Al1–Cl10": 2.71, "Ir11–C12": 1.88, "C12–O13": 1.15, "Ir11–C14": 1.9, "C14–O15": 1.15, "Ir11–C16": 2.02, "C16–O17": 1.24, "Al1–Cl18": 2.6}, "bader_charge_e": -1.25, "bader_charges_e": {"Al1": 2.13, "C2": -0.71, "C6": -0.5, "Cl10": -0.74, "Ir11": 0.29, "C12": 0.98, "O13": -1.09, "C14": 0.96, "O15": -1.1, "C16": 0.53, "O17": -1.25, "Cl18": -0.83}, "work_function_eV": {"clean": 5.18, "with_it": 5.1}, "d_band_centre_of_the_bonded_atoms_when_clean_eV": -1.7, "largest_move_of_a_slab_atom_Å": 0.36, "wavenumbers_cm-1": "134i 12i 16 51 63 66 75 84 92 111 115 123 126 148 170 180 199 213 227 234 239 275 316 326 356 391 404 440 444 469 480 509 518 655 662 675 704 749 839 1184 1293 1361 1397 1405 1472 1503 2002 2035 2691 2801 2939 2993 3010 3053"}}, "notes": ["Whatever has over nine atoms other than H is in a wider cell than the rest. Each energy is taken against its own cell's clean slab.", "Past the top further bonds part, to give Ir(CO)3* + Al(CH3)Cl* + CH3* + Cl*, so the path doesn't end at the equation's products, and any backward rate follows only from detailed balance."], "run_times": ["a search for a fragment's poses with the learned potential PET-MAD (122 atoms): 920 s on 16 vCPUs (AMD EPYC).", "a search for a step's saddles with the learned potential PET-MAD (130 atoms): 3,445 s on 16 vCPUs (AMD EPYC).", "rev-vdW-DF2 search for a saddle and its ends in our DFT code, with the learned potential PET-MAD choosing the steps (130 atoms): 6,954 s on 16 vCPUs (AMD EPYC).", "rev-vdW-DF2 relaxation of a slab in our DFT code (112 atoms): 81 s on 16 vCPUs (AMD EPYC).", "rev-vdW-DF2 single point on a slab in our DFT code, with a search for lower electronic states, 3 runs (112 to 130 atoms): 57 to 543 s each on 16 vCPUs (AMD EPYC, Intel Xeon).", "r²SCAN+rVV10 single point on a slab in our DFT code, with a search for lower electronic states, 2 runs (112 to 130 atoms): 201 to 245 s each on 16 vCPUs (AMD EPYC).", "optB88-vdW single point on a slab in our DFT code, with a search for lower electronic states, 2 runs (112 to 130 atoms): 58 to 75 s each on 16 vCPUs (AMD EPYC).", "RPBE single point on a slab in our DFT code, with a search for lower electronic states, 2 runs (112 to 130 atoms): 50 to 159 s each on 16 vCPUs (AMD EPYC, Intel Xeon).", "searches for saddles and their ends with a learned potential, and not DFT (130 atoms): 49 s on one shared H100.", "rev-vdW-DF2 relaxation of a held top in our DFT code, with the learned potential PET-MAD choosing the steps (130 atoms): 141 s on 16 vCPUs (AMD EPYC).", "rev-vdW-DF2 force constants of an adsorbate by finite differences in our DFT code, 3 runs (130 atoms): 1,033 to 1,560 s each on 16 vCPUs (AMD EPYC, Intel Xeon)."]}